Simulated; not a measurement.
{"formula": "CsSr2Nb3O10", "space_group": "P4/mmm", "property": "Bader charges", "method": {"name": "r²SCAN, with Bader's analysis of the density", "program": "our DFT code", "known_error": "In our tests on over 100 crystals, our DFT code's and VASP's mean charges of an element differed by 0.01 e in the median, and by about 0.3 e at most, in perchlorates, where our DFT code's match a calculation with all the electrons."}, "notes": ["Sites are numbered by element in the order of the structure's list, and are given only where an element's atoms differ by 0.05 e or more.", "A Bader charge is not an oxidation state: in a salt it's usually smaller, and in an alloy it also counts how the atoms share the space.", "Our own script averages the atoms' charges, and gives any maximum of the density on a bond between two like atoms of a non-metal or metalloid to those atoms.", "The remaining notes are on the crystal's structure and ground state.", "The gap in r²SCAN is typically 20 to 30% too narrow, by our tests."], "values": {"mean_charges_e": {"Cs": 0.9, "Sr": 1.64, "Nb": 2.84, "O": -1.27}, "charges_of_unlike_sites_e": {"Nb1": 2.87, "Nb2": 2.82, "O1": -1.32, "O2": -1.1, "O3": -1.34, "O4": -1.3}, "mean_basin_volumes_Å3": {"Cs": 34.7, "Sr": 15.9, "Nb": 9.2, "O": 14.6}}, "structure": {"cell": {"a": 3.944, "c": 15.415}, "sites": [["Cs", "1a", 0, 0, 0], ["Sr", "2g", 0, 0, 0.3562], ["Nb", "1d", 0.5, 0.5, 0.5], ["Nb", "2h", 0.5, 0.5, 0.2178], ["O", "2e", 0, 0.5, 0.5], ["O", "2h", 0.5, 0.5, 0.1036], ["O", "2h", 0.5, 0.5, 0.3736], ["O", "4i", 0, 0.5, 0.2443]], "relaxed_in": "r²SCAN", "starting_structure": "a calculated one from the Materials Project"}, "ground_state": {"method": "r²SCAN", "program": "our DFT code", "energy_above_hull_meV_per_atom": 0, "magnetic_order": "none"}, "run_times": {"this_property": ["Our DFT code, r²SCAN single point with Bader charges (16 atoms, 196 k-points): 14 s on 4 vCPUs (AMD EPYC)."]}}